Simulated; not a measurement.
{"formula": "VI2", "space_group": "P-3m1", "property": "electronic permittivity and Born charges", "method": {"name": "HSE06 perturbation theory, with the ions held, on the structure from r²SCAN+U+rVV10 (U = 1 eV on V), in its magnetic order and averaged over that order's domains", "program": "dft", "known_error": "In our tests of HSE06 on 15 magnetic insulators, beside four in which it gave no value or didn't finish, the electronic permittivity was typically 6% from the measured one, and no crystal's mean error was much over 10%, except in two compounds of Eu, whose values were 20 and 51% too high, but no tested crystal was made of layers or chains."}, "notes": ["The indices and the reflectance, at normal incidence, hold well below the gap and above the vibrations, and the polarisability is by Clausius and Mossotti's relation. A single permittivity is a mean over directions, and the single index and the reflectance follow from the mean electronic permittivity. The principal indices are listed lowest first, and the birefringence is their spread.", "Tensors have x along a and y in the plane of a and b, and a Born tensor is that of the atom at its site's listed position, with a row for each direction of the field.", "The structure's stability wasn't tested in HSE06.", "The values leave out spin–orbit coupling.", "The remaining notes are on the crystal's structure and ground state.", "In our tests on five chlorides and bromides, the gap in r²SCAN with a U was up to 1.5 eV too narrow.", "r²SCAN+U+rVV10 can choose the wrong magnetic order, or give one to a crystal that really has none."], "caution": "The crystal's structure or ground state is in some doubt; see the notes after the results.", "structure": {"cell": {"a": 4.085, "c": 6.762}, "sites": [["V", "1a", 0, 0, 0], ["I", "2d", "1/3", "2/3", 0.2397]], "relaxed_in": "r²SCAN+U+rVV10 (U = 1 eV on V)", "starting_structure": "a calculated one from the Materials Project"}, "values": {"electronic_permittivity": 4.51, "refractive_index": 2.12, "principal_refractive_indices": [1.977, 2.193, 2.193], "birefringence": 0.216, "reflectance_below_the_gap": 0.129, "electronic_polarisability_Å3_per_formula_unit": 12.6, "electronic_permittivity_tensor": [[4.81, 0, 0], [0, 4.81, 0], [0, 0, 3.91]], "born_charges_e": [{"site": "V", "mean": 1.56, "tensor": [[1.87, 0, 0], [0, 1.87, 0], [0, 0, 0.93]]}, {"site": "I", "mean": -0.78, "tensor": [[-0.93, 0, 0], [0, -0.93, 0], [0, 0, -0.47]]}]}, "ground_state": {"method": "r²SCAN+U+rVV10", "program": "dft", "energy_above_hull_meV_per_atom": 0, "magnetic_order": "antiferromagnetic", "kind_of_order_is_decided_in_this_method": false}, "notes_on_the_results": {"notes": ["The remaining notes are on the crystal's structure and ground state.", "In its magnetic order, a distortion strains the crystal by up to 0.5% and shifts atoms by up to 0.02 Å, which is averaged out in the structure that is given."]}, "run_times": {"this_property": ["HSE06 single point (12 atoms, 12 k-points, spin-polarised): 30 s on 16 vCPUs (AMD EPYC).", "HSE06 DFPT permittivity and Born charges with their ground state (12 atoms, 12 k-points, further k-points of its own for the field's response, spin-polarised): 7.8 min on 32 vCPUs (AMD EPYC).", "Together these used 4.3 vCPU-hours."]}}